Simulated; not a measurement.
{"series": "The residual resistivity of amorphous Ru–C", "what_changes": "the share of C", "about": "These values are gathered from the members' own records, and the series may have further members that aren't given here. A pair of members is compared in the methods that have both. The methods disagree on it if two put it in opposite orders, each by more than any stated margin, and it's otherwise too close to tell if one is within that margin. Signs are counted likewise. A percentage is null where the mean size is within the margin. Agreement between methods doesn't show that they're right.", "quantities": [{"quantity": "the residual resistivity, in µΩ·cm", "methods_and_checks": ["The Kubo–Greenwood formula on plane-wave DFT in VASP, with our own extrapolation from an added scattering rate η to none, in three glasses of about 140 atoms that a learned potential quenched, with their atoms at rest after relaxations by a learned potential and then PBEsol. The cells' scatter leaves a value unsure by several per cent or more, in all the methods alike, so close members' order is unsure. We haven't tested the size of the glass's cell, or the speed of its quench. This method missed its lab check on glasses. r²SCAN (or PBEsol, for one with moments) was off by a factor of 1.5 on average, where our limit for passing is 1.35, against the measured resistivities of 14 amorphous alloys of transition metals with Si, Al or N. It was too low for 12 of them, and sevenfold too low for the richest in Si. It also put two of Ti with Si in the wrong order, among three pairs that differ only in composition. All were of two elements, only one had N, and none had Cu, Ru, Rh, Ir, B, C, O or two transition metals."], "members": [{"member": "20.0 at.% C", "note": "A relaxation stopped early, with forces of up to 0.16 eV/Å and pressures of up to 0.2 GPa.", "r²SCAN": 98.2, "PBEsol": 96.8, "LDA": 96.4}, {"member": "35.0 at.% C", "note": "Up to 4 of a cell's light atoms ended within 1.6 Å of another, and so are bonded to each other. A relaxation stopped early, with forces of up to 0.11 eV/Å and pressures of up to 0.0 GPa.", "r²SCAN": 134.0, "PBEsol": 131.0, "LDA": 131.0}], "agreement": {"margin": 10.0, "all methods": {"on_each_member's_sign": {"agree": 2, "disagree": 0}, "on_each_pair's_order": {"agree": 1, "disagree": 0}}, "PBEsol against r²SCAN": {"on_each_member's_sign": {"agree": 2, "disagree": 0}, "on_each_pair's_order": {"agree": 1, "disagree": 0}, "mean_difference": -2.2, "mean_absolute_difference_as_percent_of_the_mean_size": 1.9, "mean_absolute_difference_in_changes_between_members_as_percent_of_their_mean_size": 4.5}, "LDA against r²SCAN": {"on_each_member's_sign": {"agree": 2, "disagree": 0}, "on_each_pair's_order": {"agree": 1, "disagree": 0}, "mean_difference": -2.4, "mean_absolute_difference_as_percent_of_the_mean_size": 2.1, "mean_absolute_difference_in_changes_between_members_as_percent_of_their_mean_size": 3.4}}}]}